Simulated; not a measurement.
{"formula": "YCo2Sb2", "space_group": "P4/nmm", "property": "Mössbauer parameters", "of": {"nucleus": "121Sb"}, "method": {"name": "r²SCAN", "program": "dft", "known_error": "In our tests its isomer shifts missed 16 measured ones by 0.5 mm/s on average, and its quadrupole couplings missed 83 measured ones of various elements, three of them Sb's, by 10% in the median."}, "notes": ["The parameters are for atoms at rest. Velocities are for the γ ray of 37.13 keV. The coupling is eQVzz, for the ground level's tabulated quadrupole moment Q of −543 mb (Stone, IAEA, INDC(NDS)-0833, 2021). A site's number counts its element's sites in the structure's order.", "The hyperfine field rests on the calculated magnetic order, leaves out its orbital and dipolar parts, and isn't given as a value. At Sb in Pd₂MnSb it was 15% too large (Phys. Rev. C 13, OSTI 7362589).", "The isomer shift is against InSb, from the density at the nucleus by a straight line that is fitted to the measured shifts of 16 sites. In our tests that line put InSb itself at +0.47 mm/s, and not at zero. How well it ranks similar crystals hasn't been tested.", "Spin–orbit coupling is left out, which can move the gradients at and beside Sb. In our tests it moved some heavy elements' by next to nothing, and Bi's in Bi₂Se₃ by over half.", "The gradients are those of the magnetic state, whose order, uneven filling of the orbitals or slight distortion can give a site a gradient or an asymmetry that the structure's symmetry forbids.", "The remaining notes are on the crystal's structure and ground state.", "r²SCAN puts the magnetic metals Cr, Fe and Co too low in energy beside many of their compounds, so one that has been made can seem unstable, most of all where that element is among its competing phases.", "r²SCAN can give a metal moments that are too large, or that the real one lacks, and can choose the wrong order."], "caution": "The crystal's structure or ground state is in some doubt; see the notes after the results.", "structure": {"origin_choice": 2, "cell": {"a": 4.36, "c": 9.865}, "sites": [["Y", "2c", 0.25, 0.25, 0.2393], ["Co", "2a", 0.75, 0.25, 0], ["Co", "2c", 0.25, 0.25, 0.62], ["Sb", "2b", 0.75, 0.25, 0.5], ["Sb", "2c", 0.25, 0.25, 0.8686]], "relaxed_in": "r²SCAN", "starting_structure": "a guess, made by putting other elements into a structure that a learned potential had relaxed, and scaling its cell"}, "values": {"sites": {"Sb1": {"isomer_shift_mm_per_s": 1.69, "quadrupole_coupling_mm_per_s": 5.34, "Vzz_1e21_V_per_m2": -12.2, "asymmetry": 0, "Vzz_axis": "along c", "contact_hyperfine_field_T": null}, "Sb2": {"isomer_shift_mm_per_s": 2.64, "quadrupole_coupling_mm_per_s": 1.44, "Vzz_1e21_V_per_m2": -3.29, "asymmetry": 0, "Vzz_axis": "along c (towards a neighbouring Co)", "contact_hyperfine_field_T": null}}, "mean_isomer_shift_mm_per_s": 2.17}, "ground_state": {"method": "r²SCAN", "program": "dft", "energy_above_hull_meV_per_atom": 207, "magnetic_order": "ferromagnetic", "kind_of_order_is_decided_in_this_method": false}, "notes_on_the_results": {"notes": ["At Sb1 the calculation gives a contact hyperfine field of +2.0 T, counted as positive along the crystal's net spin moment.", "At Sb2 the calculation gives a contact hyperfine field of +10.7 T, counted as positive along the crystal's net spin moment.", "By Löwdin's projections, Sb1's valence shell holds 1.55 s and 3.52 p electrons, of which the p orbital along the axis of Vzz holds 1.31 electrons, and the two across it 1.11 each on average; Sb2's valence shell holds 1.52 s and 3.77 p electrons, of which the p orbital along the axis of Vzz holds 1.24 electrons, and the two across it 1.26 each on average. These counts move charge from anions to cations, so they compare only between sites with like neighbours, and to about 0.03 electron. In our tests such counts followed large changes of a gradient, but not always those of about 10%. In a few test crystals an s electron was worth about −19 mm/s of shift, and a p electron +1.", "The remaining notes are on the crystal's structure and ground state.", "The magnetic order is undecided, since the lowest states are too close to rank with confidence."]}, "run_times": {"this_property": ["r²SCAN single point with electric field gradients, 2 runs (10 atoms, spin-polarised): 55 s (2,028 k-points) and 59 s (968 k-points) on 16 vCPUs (Intel Xeon).", "r²SCAN single point (10 atoms, 512 k-points, spin-polarised): 59 s on 16 vCPUs (Intel Xeon).", "Together these used 46 vCPU-minutes."]}}